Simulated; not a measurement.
{"material": "Im-3m Mo(110) on P4₂/nmc Nb₄O₅(100)", "family": "joints between two conductors", "design": {"substrate": "Nb4O5", "film": "Mo", "fit": 1}, "method": "One abrupt interface between two stoichiometric slabs in vacuum, at 0 K, with the film strained to the substrate. Each crystal was relaxed beforehand in r²SCAN+rVV10 in VASP. The learned potential PET-MAD ranked its faces and endings, and with D3 chose the arrangement, and but for a ferromagnet set the film's thinning and inner displacements and each slab's far face, which DFT holds as they are. r²SCAN+rVV10 in our DFT code (PAW, 480 eV, dipole correction) relaxed up to 6 Å on each side of the interface, and the same atoms of each slab alone, for up to three pairs of endings. The values are those of the pair with the highest work of separation less what its two cuts cost in the potential.", "check_against_measurements": {"summary": "The works were compared with published values for 30 pairs. The 6 pairs of solid elements, whose values rest on estimated surface energies, were 0.27 J/m² off (root mean square), but the 24 of a metal on a carbide, nitride or boride, mostly measured as liquid drops and then raised by 28% (the median by which the solid metals' calculated surface energies exceed their liquids' measured surface tensions), were 1.3 J/m² too high on average, and their differences hardly beat predicting none (1.15 against 1.26 J/m²). The work functions of 41 faces, nearly all of elements, were 0.31 eV off, and 0.11 eV too low on average. Works between other compounds, and the distance, are unchecked. About a fifth of the library was added after this comparison: most of its magnets, ordered alloys and semimetals, every crystal of over 24 atoms, and those with Pr, Nd or a noble gas.", "properties": {"work of separation": {"bar": "missed, with an error in a change of 1.18 J/m², against a bar of 0.45 and 1.44 for predicting no change", "least_change_taken_as_resolved": "1.45 J/m²"}, "contact potential": {"bar": "missed, with an error in a change of 0.41 eV, against a bar of 0.30 and 0.82 for predicting no change", "least_change_taken_as_resolved": "0.45 eV"}}}, "warnings": ["Nothing tests whether the two crystals would react, or whether this interface could be grown. Other faces, endings or oxygen contents can give very different values."], "caution": "Some of these results are doubtful; see the notes after them.", "substrate": {"formula": "Nb4O5", "space_group": "P4_2/nmc", "lattice_lengths_A": [6.645, 6.645, 4.8], "face": "(100)", "cells_in_the_ending": 1, "outer_planes_before_relaxing": "Nb₂O, NbO₂ at 1.4 Å, NbO₂ at 1.9 Å", "bare_work_function_eV": 4.11}, "film": {"formula": "Mo", "space_group": "Im-3m", "lattice_lengths_A": [3.149, 3.149, 3.149], "face": "(110)", "cells_in_the_ending": 1, "outer_planes_before_relaxing": "Mo, Mo at 2.2 Å", "bare_work_function_eV": 4.65}, "fit": "9 cells of Mo(110) on 2 of Nb₄O₅(100), with [1-1-1] along [01-1], in 63.8 Å² and 126 atoms; the film is strained by +1.6% and −0.5% in the plane and −0.4% along its normal", "values": {"work_of_separation_J_per_m2": 3.83, "shortest_distance_across_A": 2.05, "contact_potential_eV": 0.55}, "standard_errors": {}, "definitions": {"work_of_separation_J_per_m2": "The energy to part the interface into two relaxed slabs, with the film still strained.", "shortest_distance_across_A": "The shortest distance between an atom of the substrate and one of the film.", "contact_potential_eV": "The film's work function less the substrate's, on the bare faces that join."}, "search": ["the learned potential PET-MAD, with D3's dispersion, relaxed 30 placings of 3 pairs of endings, and has a work of separation of 3.87 J/m² for this one", "Nb₄O₅ ends, before relaxing and in one cell of its face, in Nb₂O, NbO₂ at 1.4 Å, NbO₂ at 1.9 Å"], "other_endings": ["in the same DFT with Nb₄O₅ ending in NbO₂, Nb₂O at 1.4 Å, NbO₂ at 2.8 Å, which ranks 1.30 J/m² behind: contact potential +0.56 eV and work of separation 2.58 J/m²", "in the same DFT with Nb₄O₅ ending in NbO₂, NbO₂ at 0.6 Å, Nb₂O at 2.0 Å, which ranks 1.36 J/m² behind: contact potential +1.36 eV and work of separation 2.46 J/m²"], "bonding": "shortest distance across 2.05 Å (Mo–O, the film's atom first); contacts within 1.17 times their covalent radii and 0.7 Å of both atoms' shortest: Mo–O 4.7 per nm² at 2.05–2.29 Å, Mo–Nb 23.5 per nm² at 2.57–3.53 Å", "structure": {"cell_A": [[4.8, 6.645, 0.0], [-4.8, 6.645, 0.0], [0.0, 0.0, 38.4]], "symbols": "Nb O O O O Nb Nb Nb O Nb O O O O Nb Nb Nb O Nb O O O O Nb Nb Nb O Nb O O O O Nb Nb Nb O Nb O O O O Nb Nb Nb O Nb O O O O Nb Nb Nb O Nb O O O O Nb Nb Nb O Nb O O O O Nb Nb Nb O Mo Mo Mo Mo Mo Mo Mo Mo Mo Mo Mo Mo Mo Mo Mo Mo Mo Mo Mo Mo Mo Mo Mo Mo Mo Mo Mo Mo Mo Mo Mo Mo Mo Mo Mo Mo Mo Mo Mo Mo Mo Mo Mo Mo Mo Mo Mo Mo Mo Mo Mo Mo Mo Mo", "substrate_atoms": 72, "positions_from_the_learned_potential_A": [[-0.97, 9.97, 7.11], [-0.08, 1.56, 6.79], [-0.07, 5.09, 6.78], [-2.4, 8.58, 7.25], [2.4, 4.71, 7.26], [-1.38, 6.64, 7.38], [1.03, 5.3, 8.6], [-3.77, 7.98, 8.6], [0.03, 3.32, 8.73], [-1.39, 6.65, 10.0], [-2.39, 8.53, 10.08], [2.41, 4.76, 10.08], [0.01, 1.43, 10.54], [0.01, 5.21, 10.54], [-1.01, 9.97, 10.68], [1.42, 4.68, 11.97], [1.42, 1.96, 11.97], [-2.4, 6.64, 11.97], [-0.98, 9.97, 13.33], [-0.0, 1.42, 13.39], [-0.0, 5.23, 13.39], [-2.41, 8.55, 13.87], [2.4, 4.74, 13.86], [-1.42, 6.65, 13.93], [1.0, 5.28, 15.29], [0.96, 1.39, 15.31], [-0.09, 3.33, 15.38], [-1.45, 6.65, 16.59], [-2.37, 8.54, 16.68], [2.47, 4.74, 16.63], [0.03, 1.45, 17.22], [-0.05, 5.22, 17.18], [-0.95, 9.97, 17.33], [1.47, 5.15, 18.51], [1.49, 2.16, 18.6], [-2.87, 6.66, 19.0], [-0.97, 3.32, 7.11], [-0.08, 8.2, 6.79], [-0.07, 11.73, 6.78], [2.4, 8.58, 7.25], [-2.4, 4.71, 7.26], [3.42, 6.64, 7.38], [-3.77, 5.3, 8.6], [1.03, 7.98, 8.6], [0.03, 9.96, 8.73], [3.41, 6.65, 10.0], [2.41, 8.53, 10.08], [-2.39, 4.76, 10.08], [0.01, 8.08, 10.54], [0.01, 11.86, 10.54], [-1.01, 3.32, 10.68], [1.42, 11.33, 11.97], [1.42, 8.61, 11.97], [2.4, 6.64, 11.97], [-0.98, 3.32, 13.33], [0.0, 8.06, 13.39], [0.0, 11.87, 13.39], [2.4, 8.54, 13.86], [-2.4, 4.75, 13.86], [3.39, 6.64, 13.88], [0.98, 11.91, 15.3], [1.01, 8.0, 15.28], [-0.05, 9.96, 15.35], [3.48, 6.65, 16.58], [2.48, 8.54, 16.62], [-2.36, 4.75, 16.68], [-0.03, 8.08, 17.16], [0.02, 11.83, 17.2], [-0.96, 3.31, 17.4], [1.46, 11.17, 18.56], [1.47, 8.23, 18.49], [2.91, 6.64, 18.61], [1.51, 10.83, 31.62], [2.05, 9.35, 29.52], [1.51, 10.83, 27.3], [2.04, 9.35, 25.1], [1.48, 10.85, 22.85], [2.02, 9.48, 20.7], [-1.69, 6.4, 31.62], [-1.15, 4.92, 29.52], [-1.69, 6.4, 27.3], [-1.16, 4.92, 25.09], [-1.69, 6.38, 22.88], [-1.07, 4.89, 20.66], [-4.36, 7.14, 31.62], [-3.82, 5.66, 29.52], [-4.36, 7.14, 27.3], [-3.83, 5.66, 25.1], [-4.36, 7.14, 22.89], [-3.89, 5.76, 20.76], [-0.09, 8.61, 31.62], [0.45, 7.13, 29.52], [-0.09, 8.61, 27.3], [0.44, 7.14, 25.09], [-0.08, 8.63, 22.85], [0.48, 7.02, 20.78], [-2.76, 9.35, 31.62], [-2.22, 7.87, 29.52], [-2.76, 9.35, 27.3], [-2.22, 7.86, 25.1], [-2.71, 9.31, 22.88], [-2.12, 7.77, 20.68], [-0.62, 3.45, 31.62], [-0.09, 1.97, 29.52], [-0.62, 3.44, 27.3], [-0.09, 1.96, 25.1], [-0.63, 3.45, 22.88], [-0.18, 2.04, 20.78], [-1.16, 11.57, 31.62], [-0.62, 10.09, 29.52], [-1.16, 11.57, 27.3], [-0.62, 10.09, 25.09], [-1.16, 11.56, 22.85], [-0.64, 10.0, 20.4], [0.98, 5.66, 31.62], [1.51, 4.18, 29.52], [0.98, 5.66, 27.3], [1.52, 4.17, 25.1], [1.0, 5.65, 22.9], [1.57, 4.03, 20.79], [2.58, 7.88, 31.62], [3.11, 6.4, 29.52], [2.58, 7.87, 27.3], [3.12, 6.39, 25.09], [2.56, 7.88, 22.89], [3.08, 6.47, 20.66]], "relaxed_positions_A": [[-0.97, 9.97, 7.11], [-0.08, 1.56, 6.79], [-0.07, 5.09, 6.78], [-2.4, 8.58, 7.25], [2.4, 4.71, 7.26], [-1.38, 6.64, 7.38], [1.03, 5.3, 8.6], [-3.77, 7.98, 8.6], [0.03, 3.32, 8.73], [-1.39, 6.65, 10.0], [-2.39, 8.53, 10.08], [2.41, 4.76, 10.08], [0.01, 1.43, 10.54], [0.01, 5.21, 10.54], [-1.01, 9.97, 10.68], [1.42, 4.68, 11.97], [1.42, 1.96, 11.97], [-2.4, 6.64, 11.97], [-0.98, 9.97, 13.33], [0.0, 1.42, 13.39], [0.0, 5.23, 13.39], [-2.4, 8.55, 13.88], [2.4, 4.74, 13.88], [-1.43, 6.65, 13.94], [1.0, 5.28, 15.29], [0.97, 1.4, 15.31], [-0.06, 3.33, 15.38], [-1.46, 6.65, 16.6], [-2.37, 8.56, 16.68], [2.47, 4.77, 16.66], [0.03, 1.46, 17.23], [-0.07, 5.21, 17.15], [-0.95, 9.99, 17.35], [1.39, 5.22, 18.49], [1.48, 2.17, 18.61], [-2.91, 6.69, 18.94], [-0.97, 3.32, 7.11], [-0.08, 8.2, 6.79], [-0.07, 11.73, 6.78], [2.4, 8.58, 7.25], [-2.4, 4.71, 7.26], [3.42, 6.64, 7.38], [-3.77, 5.3, 8.6], [1.03, 7.98, 8.6], [0.03, 9.96, 8.73], [3.41, 6.65, 10.0], [2.41, 8.53, 10.08], [-2.39, 4.76, 10.08], [0.01, 8.08, 10.54], [0.01, 11.86, 10.54], [-1.01, 3.32, 10.68], [1.42, 11.33, 11.97], [1.42, 8.61, 11.97], [2.4, 6.64, 11.97], [-0.98, 3.32, 13.33], [0.0, 8.06, 13.39], [0.0, 11.87, 13.39], [2.4, 8.55, 13.87], [-2.4, 4.75, 13.88], [3.39, 6.64, 13.89], [0.99, 11.91, 15.3], [1.01, 8.0, 15.29], [-0.03, 9.96, 15.34], [3.5, 6.65, 16.59], [2.5, 8.53, 16.67], [-2.37, 4.75, 16.7], [-0.06, 8.1, 17.14], [0.02, 11.83, 17.2], [-0.97, 3.32, 17.44], [1.46, 11.19, 18.59], [1.43, 8.19, 18.47], [2.93, 6.6, 18.61], [1.53, 10.79, 31.62], [2.06, 9.31, 29.52], [1.53, 10.79, 27.3], [2.07, 9.32, 25.09], [1.51, 10.8, 22.86], [2.02, 9.44, 20.7], [-1.67, 6.36, 31.62], [-1.14, 4.88, 29.52], [-1.67, 6.36, 27.3], [-1.14, 4.88, 25.08], [-1.67, 6.35, 22.88], [-1.03, 4.83, 20.64], [-4.34, 7.09, 31.62], [-3.8, 5.61, 29.52], [-4.34, 7.09, 27.3], [-3.81, 5.62, 25.08], [-4.35, 7.1, 22.9], [-3.88, 5.75, 20.78], [-0.07, 8.57, 31.62], [0.46, 7.09, 29.52], [-0.07, 8.57, 27.3], [0.46, 7.1, 25.08], [-0.06, 8.58, 22.87], [0.49, 6.98, 20.77], [-2.74, 9.31, 31.62], [-2.2, 7.83, 29.52], [-2.74, 9.31, 27.3], [-2.2, 7.83, 25.08], [-2.72, 9.28, 22.89], [-2.11, 7.71, 20.69], [-0.61, 3.4, 31.62], [-0.07, 1.92, 29.52], [-0.61, 3.4, 27.3], [-0.08, 1.93, 25.09], [-0.6, 3.41, 22.88], [-0.18, 1.99, 20.77], [-1.14, 11.52, 31.62], [-0.6, 10.04, 29.52], [-1.14, 11.52, 27.3], [-0.6, 10.05, 25.06], [-1.14, 11.52, 22.85], [-0.62, 9.93, 20.4], [0.99, 5.62, 31.62], [1.53, 4.14, 29.52], [0.99, 5.62, 27.3], [1.53, 4.14, 25.09], [1.02, 5.61, 22.89], [1.59, 3.99, 20.73], [2.59, 7.83, 31.62], [3.13, 6.35, 29.52], [2.59, 7.83, 27.3], [3.13, 6.35, 25.08], [2.58, 7.83, 22.9], [3.1, 6.43, 20.64]], "largest_force_eV_per_A": 0.052}, "notes_on_the_results": {"known_limit": "Where a line on other endings gives only their values, their warnings weren't printed. Such an ending may have a field, charge in its bands, next to no gap or rearranged atoms, as about half of those in a test of junctions did. "}, "run_times": ["structure search with the learned potential PET-MAD and D3 (126 atoms): 176 s on 16 vCPUs (AMD EPYC).", "r²SCAN+rVV10 relaxation of a slab in our DFT code, 7 runs (54 to 126 atoms): 29 to 503 s each on 16 vCPUs (AMD EPYC, Intel Xeon).", "r²SCAN+rVV10 single point of a slab in our DFT code, 7 runs (54 to 126 atoms): 51 to 321 s each on 16 vCPUs (AMD EPYC, Intel Xeon)."]}